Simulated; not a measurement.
{"formula": "TiMoC2", "space_group": "R3m", "property": "pair of antisites", "of": {"defect": "Mo and Ti on each other's sites", "charge": 0}, "method": {"name": "r²SCAN supercell, relaxed in a fixed cell", "program": "dft", "known_error": "It wasn't checked against measurement; in our tests larger cells changed it by up to 0.52 eV, and may change it by more where the two atoms aren't neighbours or leave their sites."}, "notes": ["Two nearby atoms of unlike elements, from among Mo and Ti, were exchanged in a supercell of 100 atoms that repeats every 10.1 Å, and all atoms were relaxed in the fixed cell."], "values": {"energy_to_exchange_two_nearby_atoms_eV": 1.65}, "structure": {"cell": {"a": 3.005, "c": 15.748}, "sites": [["Ti", "3a", 0, 0, 0], ["Mo", "3a", 0, 0, 0.1758], ["C", "3a", 0, 0, 0.4226], ["C", "3a", 0, 0, 0.5902]], "relaxed_in": "r²SCAN", "starting_structure": "a calculated one from the Alexandria database"}, "ground_state": {"method": "r²SCAN", "program": "dft", "energy_above_hull_meV_per_atom": 53, "magnetic_order": "none"}, "notes_on_the_results": {"notes": ["The cheapest pair is Mo–Ti (3.03 Å), whose exchange takes 1.65 eV.", "The mean distance to the atoms that were nearest to each site goes from 2.18 to 2.20 Å with Ti on Mo's site (6 C) and from 2.17 to 2.17 Å with Mo on Ti's site (6 C, which end at 2.08 to 2.27 Å).", "A learned potential (PET-OMat) gave DFT its first guesses, and found no other low minimum by pushing the atoms around this pair, leaving aside any in which it goes back. Also relaxed: Mo–Ti (2.77 Å), 0.04 eV higher.", "The remaining notes are on the crystal's structure and ground state.", "The crystal lies 53 meV per atom above another structure of this formula, one from our own calculations in space group P6_3/mmc."]}, "run_times": {"this_property": ["The learned potential PET-OMat, relaxations of a supercell with an antisite pair (100 atoms, 2 defect positions): 25 s on 16 vCPUs (AMD EPYC).", "r²SCAN relaxation in a fixed cell, 3 runs (100 atoms, 3×3×3 k-mesh): from 91 s to 3.2 min (both of those: 5 steps) on 16 vCPUs (Intel Xeon), summing to 7.6 min.", "r²SCAN single point, 7 runs: from 24 s (4 atoms, 4,375 k-points) to 6.7 min (100 atoms, 175 k-points) on 16 vCPUs (Intel Xeon), summing to 24 min.", "r²SCAN single point (4 atoms, 675 k-points): 9 s on 4 vCPUs (Intel Xeon).", "Together these used 8.5 vCPU-hours.", "Its runs, timed or not, include those on the perfect crystal."]}}